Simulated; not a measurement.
{"formula": "CoP4O12", "space_group": "P-1", "property": "effective masses", "method": {"name": "r²SCAN+U without spin–orbit coupling or phonons, as the bare bands' conductivity masses, averaged over each edge's carriers at 300 K", "program": "The DFT code and BoltzTraP2 26.3.1"}, "notes": ["A carrier's mass is the harmonic mean over directions.", "The distance to the next band is the least at one k-point, among the states within 0.1 eV of the edge.", "A density-of-states mass is that of one band with both spins which would hold as many carriers.", "The moments are held in their order, which a real crystal may have lost at 300 K. Another order, even of nearly the same energy, can halve or double a heavy mass.", "Values are capped at 50 mₑ. A heavier mass is only rough, and the interpolation's noise can make it far too light.", "These masses can depend strongly on the U, and with the same U two codes differed by a quarter in one of our tests. Real carriers in such a crystal may hop as small polarons, which are left out.", "Coordinates of k are in the reciprocal axes of the conventional cell.", "The remaining notes are on the crystal's structure and ground state.", "In our tests on oxides, the gap in r²SCAN with a U missed measured ones by 0.5 eV on average, and was about as often too wide as too narrow.", "r²SCAN+U can choose the wrong magnetic order, or give one to a crystal that really has none.", "With a U, an order of the d orbitals can distort a crystal far more than it really does."], "caution": "Some of these results are doubtful; see the notes after them.", "structure": {"cell": {"a": 4.948, "b": 9.394, "c": 10.382, "alpha": 72.81, "beta": 86.44, "gamma": 83.53}, "sites": [["Co", "1a", 0, 0, 0], ["Co", "1g", 0, 0.5, 0.5], ["P", "2i", 0.1523, 0.262, 0.103], ["P", "2i", 0.2658, 0.6217, 0.7189], ["P", "2i", 0.4662, 0.7246, 0.4505], ["P", "2i", 0.4782, 0.9747, 0.1993], ["O", "2i", 0.0625, 0.2011, 0.9961], ["O", "2i", 0.0917, 0.5223, 0.6799], ["O", "2i", 0.1048, 0.7229, 0.8004], ["O", "2i", 0.2215, 0.024, 0.8258], ["O", "2i", 0.2316, 0.3149, 0.537], ["O", "2i", 0.288, 0.4031, 0.0503], ["O", "2i", 0.3098, 0.6186, 0.4107], ["O", "2i", 0.3257, 0.9166, 0.1094], ["O", "2i", 0.3407, 0.7545, 0.5863], ["O", "2i", 0.3474, 0.137, 0.2036], ["O", "2i", 0.4176, 0.8898, 0.354], ["O", "2i", 0.4772, 0.46, 0.213]], "relaxed_in": "r²SCAN+U (U = 2.3 eV on Co)", "starting_structure": "a calculated one from the Alexandria database"}, "values": {"electron_mass_mₑ": 5.5, "electron_masses_by_direction_mₑ": {"at 21° from [111]": 2.2, "at 35° from [1−1−1]": 15, "at 7° from [01−1]": "over 50"}, "electron_density_of_states_mass_mₑ": 6.2, "effective_density_of_conduction_states_at_300_K_per_cm3": 3.8e+20, "conduction_bottom_at": "zone-boundary point k = (0, 0.5, 0)", "distance_to_the_next_conduction_band_of_its_spin_eV": 0.0, "distance_to_the_conduction_bottom_of_the_other_spin_eV": 0.39, "hole_mass_mₑ": 4.1, "hole_masses_by_direction_mₑ": {"at 26° from [111]": 1.9, "at 15° from [10−1]": 6.5, "at 17° from [1−10]": 16}, "hole_density_of_states_mass_mₑ": 4.4, "effective_density_of_valence_states_at_300_K_per_cm3": 2.3e+20, "valence_top_at": "near k = (0.29, 0.07, −0.43)", "distance_to_the_next_valence_band_of_its_spin_eV": 0.02, "distance_to_the_valence_top_of_the_other_spin_eV": 0.08}, "ground_state": {"method": "r²SCAN+U", "program": "dft", "energy_above_hull_meV_per_atom": 84, "magnetic_order": "ferrimagnetic", "kind_of_order_is_decided_in_this_method": false}, "notes_on_the_results": {"notes": ["Electrons, whose edge lies at the zone-boundary point k = (0, 0.5, 0): 2.16 mₑ at 21° from [111], 15.0 at 35° from [1−1−1] and 83 at 7° from [01−1], with a harmonic mean of 5.53. Their density-of-states mass, that of one band with both spins which would hold as many carriers as all their valleys do, is 6.16 mₑ. At the edge's own wavevector, the next band of its spin lies 0.21 eV higher. Among the states within 0.1 eV of the edge, that vertical distance falls to zero. The other spin's edge lies about 0.39 eV higher.", "HSE06 puts the conduction bottom at zone-boundary point k = (0.5, 0.5, 0), so the electrons' masses may differ from these.", "The gap of these bands, 1.25 eV, is well under HSE06's, 2.29, but HSE06 can overstate the gaps of such compounds, so either may be the nearer.", "The remaining notes are on the crystal's structure and ground state.", "The crystal's relaxation moved far from the starting structure.", "The crystal's relaxation began in space group C2/m with 34 atoms in the primitive cell, and didn't keep that symmetry.", "The magnetic order is undecided, since the order that was lowest in rougher runs has no final run on this structure.", "The pattern of the opposed spins is in doubt, since the order that was lowest in rougher runs seems to lack a change of structure by which the ground state gained."], "on_the_method": {"known_error": "We have no test on magnets or on bands as narrow as its electrons' and holes', whose masses depend strongly on the functional and the U, and whose real carriers often hop as small polarons."}}, "run_times": {"this_property": ["r²SCAN+U single point with band energies, 6 runs (34 atoms, 96 k-points, spin-polarised): from 38 s (bands at 1 k-point) to 1.8 min (bands at 320 k-points) on 16 vCPUs (AMD EPYC), summing to 8.2 min.", "BoltzTraP2, band interpolation and Boltzmann transport (34 atoms, 15 bands, 609 irreducible k-points): 11 s on 4 vCPUs (AMD EPYC).", "Together these used 2.2 vCPU-hours."]}}